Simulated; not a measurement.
{"formula": "C10H12Cl2CuN4O2", "space_group": "P-1", "property": "vacancy", "of": {"defect": "C vacancy", "site": ["C", "2i", 0.0847, 0.1605, 0.697], "charge": 0}, "method": {"name": "r²SCAN+rVV10 supercell, relaxed in a fixed cell", "program": "dft", "known_error": "In 25 pure metals the vacancy's energy was 0.3 eV from the measured one on average and up to 1.1 eV off, and five vacancies other than O's in compounds with a gap were 0.2 to 1.1 eV too low; no alloy or metallic compound was checked, and of magnetic compounds only two oxides, whose O vacancies were 0.3 and 0.9 eV too high."}, "notes": ["It is in an antiferromagnetic supercell of 124 atoms that repeats every 9.4 Å.", "Only the neutral defect was calculated, though in a crystal with a gap a charged one may cost less.", "An element's sites are numbered in the order in which the structure lists them.", "The remaining notes are on the crystal's structure and ground state.", "r²SCAN binds monovalent Cu in oxides too weakly against divalent Cu and the metal, by about 0.1 eV for each Cu atom in our test against measurement. So it makes Cu₂O unstable against CuO and Cu, though the real one is stable. r²SCAN binds monovalent Cu in halides too weakly against divalent Cu and the metal, by 0.3 to 0.5 eV for each Cu atom in our tests against measurement. So it makes the real CuCl, CuBr and CuI unstable, and halides with less Cu too stable.", "Without a U, the gap in r²SCAN+rVV10 of a compound with moments on an open d shell can be several times too narrow.", "r²SCAN+rVV10 can choose the wrong magnetic order, or give one to a crystal that really has none."], "caution": "The crystal's structure or ground state is in some doubt; see the notes after the results.", "values": {"formation_energy_with_its_atom_put_in_its_element_eV": -0.4, "the_same_with_no_atom_moved_eV": 7.55, "element_as": "graphite (space group P6_3/mmc)", "change_of_net_moment_muB": 0.0}, "structure": {"cell": {"a": 7.881, "b": 8.044, "c": 11.317, "alpha": 73.57, "beta": 74.69, "gamma": 72.18}, "sites": [["Cu", "2i", 0.171, 0.2886, 0.2651], ["C", "2i", 0.0847, 0.1605, 0.697], ["C", "2i", 0.1353, 0.2335, 0.7762], ["C", "2i", 0.2011, 0.3496, 0.5227], ["C", "2i", 0.2219, 0.3716, 0.7231], ["C", "2i", 0.2592, 0.4301, 0.5938], ["C", "2i", 0.2606, 0.5554, 0.0301], ["C", "2i", 0.3116, 0.5881, 0.2127], ["C", "2i", 0.3173, 0.7093, 0.9626], ["C", "2i", 0.3717, 0.7419, 0.1519], ["C", "2i", 0.3745, 0.8031, 0.0238], ["O", "2i", 0.0198, 0.1445, 0.3908], ["O", "2i", 0.3401, 0.8032, 0.5664], ["N", "2i", 0.1152, 0.219, 0.5729], ["N", "2i", 0.221, 0.4057, 0.3905], ["N", "2i", 0.2584, 0.495, 0.1526], ["N", "2i", 0.2978, 0.5323, 0.3414], ["H", "2i", 0.0395, 0.1538, 0.4724], ["H", "2i", 0.0162, 0.0529, 0.7341], ["H", "2i", 0.1134, 0.8282, 0.6042], ["H", "2i", 0.1064, 0.1837, 0.8771], ["H", "2i", 0.213, 0.4786, -0.0129], ["H", "2i", 0.2612, 0.4336, 0.7818], ["H", "2i", 0.3275, 0.5363, 0.5497], ["H", "2i", 0.3154, 0.7549, 0.8633], ["H", "2i", 0.366, 0.8743, 0.4809], ["H", "2i", 0.3964, 0.8489, 0.6139], ["H", "2i", 0.4084, 0.8129, 0.2061], ["H", "2i", 0.4191, 0.9225, -0.0283], ["Cl", "2i", 0.0938, 0.2157, 0.1105], ["Cl", "2i", 0.4528, 0.0521, 0.3006]], "relaxed_in": "r²SCAN+rVV10", "starting_structure": "a measured one from the Crystallography Open Database"}, "ground_state": {"method": "r²SCAN+rVV10", "program": "dft", "energy_above_hull_meV_per_atom": 263, "magnetic_order": "antiferromagnetic", "kind_of_order_is_decided_in_this_method": false}, "notes_on_the_results": {"notes": ["Of the sites that DFT relaxed, the cheapest is C1. Since its energy is below zero, the perfect crystal would give up some C to the element.", "Relaxing moves the nearest atom, H, by 0.94 Å outwards. That counts only the distance from the site, and the whole move is up to 2.28 Å. The distances that shorten by 0.4 Å or more, to under 3.6 Å, are 1 C–N from 2.39 to 1.34 Å, 1 H–N from 2.06 to 1.02 Å, 1 C–C from 2.71 to 2.22 Å, 1 C–N from 2.77 to 2.23 Å, 1 Cu–H from 5.06 to 2.96 Å, 1 H–O from 3.74 to 1.83 Å and 38 more, which may include new bonds. Further out, 2 C and 3 H move by 0.7 to 2.0 Å.", "The crystal's gap in r²SCAN+rVV10 is 1.25 eV, and the vacancy leaves no level deep in it, and no free electrons or holes. Its filled levels lie up to about 0.2 eV above the valence band, so any electrons that it frees lie there or lower.", "A learned potential (PET-OMat) gave DFT its first guess, and found no other low minimum by pushing the atoms around this vacancy. Also relaxed: C1 from the undistorted crystal, 3.60 eV higher (its largest move is H's 1.82 Å and its shortest new contact is C–H at 1.09 Å). Further sites were relaxed only with that potential, which puts C4, C10, C7 and 6 more higher, though it can misrank them.", "The remaining notes are on the crystal's structure and ground state.", "Its volume ends 6% smaller than in the measured structure from which it began. The calculation leaves out thermal and zero-point expansion.", "The magnetic order is undecided, since the lowest states are too close to rank with confidence."]}, "run_times": {"this_property": ["The learned potential PET-OMat, relaxations of a supercell with a vacancy (123 atoms, 10 defect positions): 5.6 min on 16 vCPUs (Intel Xeon).", "r²SCAN+rVV10 relaxation in a fixed cell, 3 runs (8 k-points, spin-polarised): from 2.5 min (123 atoms, 16 steps) to 4.8 min (124 atoms, 13 steps) on 16 vCPUs, summing to 11 min.", "r²SCAN+rVV10 single point, 5 runs (spin-polarised): from 31 s (62 atoms, 16 k-points) to 61 s (124 atoms, 18 k-points) on 16 vCPUs, summing to 3.5 min.", "Together these used 5.3 vCPU-hours.", "Its runs, timed or not, include those on the perfect crystal, but not any shared ones behind its element's energy."]}}